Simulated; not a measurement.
{"step": "HMe-amd* → Me-amd* + H*", "abbreviations": {"HMe-amd": "N,N'-dimethylacetamidine, C4H10N2", "Me-amd": "N,N'-dimethylacetamidinate, C4H9N2"}, "face": "Ni₂Al₃(10-11)", "about": "Part of a network of reactions for the thermal atomic layer deposition of Ni2Al3 on itself. The slab was cut from the crystal at rev-vdW-DF2's lattice (a = 4.023, c = 4.895 Å), and is 8.5 Å thick, with its lowest 56% of atoms held and Al outermost. In rev-vdW-DF2 it had the lowest surface energy of 27 endings of 9 low-index faces that aren't polar, each in its smallest cell, at chemical potentials midway between those of the film's equilibria with its two neighbouring solids. In rev-vdW-DF2's tests of this slab with Cl, CO and an adatom, a finer k-mesh than the energies' moved an energy of adsorption by up to 0.01 eV (0.9%), a wider cell (where the site was the same) by 0.01 eV (0.9%), and more held layers by 0.04 eV (2.9%), where the percentages are of those energies' mean size.", "method": "Plane-wave PAW DFT in our DFT code. rev-vdW-DF2 made the structures and vibrations, from starts that learned potentials proposed, and r²SCAN+rVV10, optB88-vdW and RPBE are single points on those structures. optB88-vdW is close kin to rev-vdW-DF2, so their agreement shows little, and RPBE has no dispersion, so it binds large fragments too weakly. A star marks what is adsorbed. Each fragment is alone in its cell on a clean face, where a film that grows is crowded and rough. Energies are electronic, with no zero-point energy unless they say so. The slab is Al60Ni30, with its lowest 50 atoms held, in a cell of 1.21 nm² by 27.5 Å, with a dipole correction. Its k-mesh is 2×2 shifted for structures and 3×3 for energies, which are extrapolated from a Gaussian smearing of 0.2 eV. Each energy had a search for lower electronic states. rev-vdW-DF2's also tested for a magnet, and the other methods have spin only where it found one. Wavenumbers are with the slab held still, so by the reduced mass the stretch of a bond to one of its atoms is too low, by up to about half where that atom is much the lighter. Reactants and products are each at their lowest found, and apart, from runs that aren't among those timed here. Free molecules and solids were relaxed in rev-vdW-DF2 too, in cells and meshes of their own, and each method has one cutoff for them and the slab. Atoms count as bonded within 1.22 times the sum of their covalent radii plus 0.1 Å, and hollows of different stacking aren't told apart.", "search": "The learned potential PET-MAD began 18 scans and 40 guesses with the bonds half made, and refined the lowest, which it also tried at 24 other places. Another learned potential climbed from 32 copies of the lowest tops. DFT tried 4 of the lowest paths, and a lower one may exist. Moves between sites and conformers are taken to be faster than the step. One calculator jumped between all these structures, which is the likely cause of any warning on its trajectory's energy.", "known_errors": ["Against 15 barriers of small molecules on Ru, Rh, Ir and NiAl, derived from measurements (three are those of functionals that match molecular beams, one of them RPBE), the mean absolute error was 0.41 eV (46% of the mean size) in rev-vdW-DF2, 0.50 (55%) in r²SCAN+rVV10, 0.35 (39%) in optB88-vdW and 0.16 (18%) in RPBE. On average rev-vdW-DF2 put the 7 from the gas 0.56 eV (77%) too low, the 5 splittings on the surface 0.29 eV (31%) too low and the 3 recombinations 0.28 eV (22%) too high. In rev-vdW-DF2, 29 differences between them of over 0.2 eV (0.87 on average) were 58% off, and 86% had the right sign. So rev-vdW-DF2 missed our pass mark (0.2 eV and 25%, with differences under 50% off and 85% right in sign). RPBE met it. Trends between faces are barely tested. No measured case had a halogen, a precursor or a large ligand, or was on Mo or a silicide.", "A random 162 steps were searched again on PET-MAD alone, about three times as hard and from another seed. In rev-vdW-DF2 its top was over 0.1 eV lower (about 14% of a typical barrier) in 24, and that much higher in 11. Only 10 of the lower ones were converged saddles that lead to the products, and those were at most 0.5 eV lower.", "As a test of the program alone, VASP made r²SCAN+rVV10 single points on the same structures for 1099 steps of smaller fragments without spin. Its barriers differed from our DFT code's by a mean 0.004 eV (0.6% of their mean size), and by at most 0.03."], "outcome": "The top is a saddle that was converged on DFT's forces, with a negative curvature along its mode. DFT relaxations from its two sides gave the structures before and after it. Those could stop at 0.05 eV/Å, so either may be a shelf and no true minimum.", "top_above_the_reactants_eV": {"rev-vdW-DF2": 1.05, "r²SCAN+rVV10": 1.15, "optB88-vdW": 1.07, "RPBE": 0.87, "range": "0.28 eV, 27% of their mean size (0.10 eV without RPBE)"}, "top_above_the_free_molecule_eV": {"rev-vdW-DF2": -1.56, "r²SCAN+rVV10": -1.64, "optB88-vdW": -1.62, "RPBE": -0.4, "range": "1.24 eV, 95% of their mean size (0.08 eV without RPBE)", "signs": "agree"}, "reaction_energy_eV": {"rev-vdW-DF2": -0.52, "r²SCAN+rVV10": -0.55, "optB88-vdW": -0.6, "RPBE": -0.82, "range": "0.30 eV, 48% of their mean size (0.08 eV without RPBE)", "signs": "agree"}, "rates": {"about": "By transition-state theory, at kT/h over the highest in free energy of the top and the two sides, with no tunnelling, diffusion or count of equivalent paths. Where two fragments meet, a constant is per site, and is to be multiplied by both coverages. The adsorbate's atoms vibrate harmonically on a rigid slab, with imaginary modes and those under 50 cm⁻¹ raised to that, which understates the entropy of what is loosely bound.", "°C": [200, 300, 400], "forward": {"rev-vdW-DF2_zero_point_change_to_the_top_eV": -0.17, "rev-vdW-DF2_prefactor_over_the_top_at_300_°C_per_s": "5.9e+13", "log10_rate_constant_per_s": {"rev-vdW-DF2": [4.3, 6.1, 7.3], "r²SCAN+rVV10": [3.2, 5.1, 6.5], "optB88-vdW": [4.1, 5.8, 7.1], "RPBE": [6.2, 7.6, 8.6], "range": [3.0, 2.5, 2.1], "range_without_RPBE": [1.1, 1.0, 0.8]}}, "backward": {"rev-vdW-DF2_zero_point_change_to_the_top_eV": -0.03, "rev-vdW-DF2_prefactor_over_the_top_at_300_°C_per_s": "1.7e+12", "log10_rate_constant_per_s": {"rev-vdW-DF2": [-4.2, -1.3, 0.7], "r²SCAN+rVV10": [-5.6, -2.5, -0.3], "optB88-vdW": [-5.3, -2.2, 0.0], "RPBE": [-5.5, -2.4, -0.2], "range": [1.4, 1.2, 1.0], "range_without_RPBE": [1.4, 1.2, 1.0]}}, "from_the_gas": {"about": "Of an ideal gas that is trapped at every collision, and then either leaves or takes this step, on 15 sites a nm².", "collisions_per_site_and_s_at_10_Pa": [8700.0, 7900.0, 7300.0], "log10_chance_per_collision": {"rev-vdW-DF2": [0.0, 0.0, 0.0], "r²SCAN+rVV10": [0.0, 0.0, 0.0], "optB88-vdW": [0.0, 0.0, 0.0], "RPBE": [-1.1, -1.9, -2.5], "range": [1.1, 1.9, 2.5], "range_without_RPBE": [0.0, 0.0, 0.0]}}}, "in_rev-vdW-DF2": {"apart": {"HMe-amd*": "N to 2 Al; C to 1 Al; N to 1 Al", "Me-amd*": "N to 1 Al (×2)", "H*": "H to 1 Al"}, "along_the_path": {"before": {"eV_against_the_top_on_the_structures_mesh": -0.15, "parting_N11–H12_Å": 1.06, "bonded": "N to 1 Al (×2)"}, "top": {"eV_against_the_top_on_the_structures_mesh": 0.0, "parting_N11–H12_Å": 1.26, "bonded": "N to 1 Al (×2)"}, "after": {"eV_against_the_top_on_the_structures_mesh": -1.48, "parting_N11–H12_Å": 2.89, "bonded": "N to 1 Al (×2); H to 1 Al"}}, "at_the_top": {"bonds_to_the_slab_Å": {"N5–Al(s)": [1.98], "N11–Al(s)": [2.08]}, "own_bonds_Å": {"C1–N5": 1.47, "N5–C6": 1.33, "C6–C7": 1.5, "C6–N11": 1.39, "N11–H12": 1.26, "N11–C13": 1.48}, "bader_charge_e": -0.91, "bader_charges_e": {"C1": 0.32, "N5": -1.34, "C6": 0.91, "C7": 0.02, "N11": -1.21, "C13": 0.29}, "work_function_eV": {"clean": 3.87, "with_it": 2.94}, "largest_move_of_a_slab_atom_Å": 0.22, "wavenumbers_cm-1": "1099i 56 81 106 128 169 193 216 234 246 279 359 368 444 498 545 595 782 948 979 1006 1021 1064 1078 1112 1134 1140 1189 1317 1354 1364 1401 1411 1426 1431 1433 1442 1463 1480 2890 2897 2935 2951 2993 3005 3018 3022 3065", "structure_Å": "C1 0.00 0.00 2.89; H2 -1.09 -0.13 3.00; H3 0.46 0.08 3.89; H4 0.16 0.95 2.37; N5 0.60 -1.07 2.10; C6 0.84 -2.23 2.73; C7 0.42 -2.43 4.16; H8 0.29 -3.49 4.40; H9 1.17 -2.02 4.86; H10 -0.53 -1.92 4.35; N11 1.60 -3.19 2.08; H12 2.73 -2.75 1.72; C13 1.96 -4.39 2.88; H14 2.36 -4.11 3.86; H15 1.09 -5.05 2.98; H16 2.75 -4.92 2.33; Al(s) 0.67 -0.74 0.15; Al(s) 1.20 -3.65 0.09"}}, "notes": ["No barrier was sought between the gas and its adsorbed state."], "run_times": ["a search for a fragment's poses with the learned potential PET-MAD (106 atoms): 850 s on 16 vCPUs (AMD EPYC).", "a search for a step's saddles with the learned potential PET-MAD (106 atoms): 1,134 s on 16 vCPUs (AMD EPYC).", "rev-vdW-DF2 search for a saddle and its ends in our DFT code, with the learned potential PET-MAD choosing the steps, 2 runs (106 atoms): 506 to 853 s each on 16 vCPUs (Intel Xeon).", "rev-vdW-DF2 relaxation of a slab in our DFT code (90 atoms): 31 s on 16 vCPUs (AMD EPYC).", "rev-vdW-DF2 single point on a slab in our DFT code, with a search for lower electronic states, 3 runs (90 to 106 atoms): 22 to 587 s each on 16 vCPUs (AMD EPYC, Intel Xeon).", "r²SCAN+rVV10 single point on a slab in our DFT code, with a search for lower electronic states, 2 runs (90 to 106 atoms): 209 to 339 s each on 16 vCPUs (Intel Xeon).", "optB88-vdW single point on a slab in our DFT code, with a search for lower electronic states, 2 runs (90 to 106 atoms): 106 to 123 s each on 16 vCPUs (AMD EPYC, Intel Xeon).", "RPBE single point on a slab in our DFT code, with a search for lower electronic states, 2 runs (90 to 106 atoms): 107 to 205 s each on 16 vCPUs (Intel Xeon).", "searches for saddles and their ends with a learned potential, and not DFT (106 atoms): 17 s on one shared H100.", "rev-vdW-DF2 force constants of an adsorbate by finite differences in our DFT code, 3 runs (106 atoms): 447 to 787 s each on 16 vCPUs (AMD EPYC)."]}